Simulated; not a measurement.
{"reaction": "ZnMe(OAc) → ZnMe + OAc", "what": "Loss of OAc from (acetato)(methyl)zinc as a radical, in the gas", "ligands": {"Me": "methyl", "OAc": "acetato"}, "about": "Each species is calculated as one uncharged molecule in vacuum, in its lowest form found, whatever its form in a real solid, liquid or vapour. Molecules are chosen to fill series, and some have never been made.", "series": ["Loss of X from ZnMeX as a radical, in the gas", "Loss of OAc from Zn(OAc)Z as a radical, in the gas"], "method": {"program": "The DFT code, in Gaussian basis sets, with all electrons and scalar relativity (X2C).", "structures": "Shapes, conformers and spins were searched with the learned potential OrbMol-v2. The lowest few of each spin were then relaxed in PBE0-D3(BJ), which also gave the harmonic vibrations. That used x2c-TZVPPall on C and H, and the energies' basis on other atoms.", "energies": "Single points on those structures, each with a search for lower electronic states, in x2c-TZVPPall (quadruple zeta from K on) with added diffuse functions, and with no counterpoise correction. Open shells are unrestricted, and so is a singlet where that lowers it. Each species has the spin that is lowest in ωB97M-V, which is the main method. ωB97M(2) is a double hybrid.", "CCSD(T)": "On restricted Hartree–Fock orbitals, in x2c-TZVPPall, plus MP2's change on going to x2c-QZVPPall with added diffuse functions. Hf to Hg instead have cc-pwCVTZ-PP and cc-pwCVQZ-PP, with core potentials. The valence is correlated, with any shells just under it, and the rest is frozen. It isn't extrapolated to a complete basis. Where CCSD(T)'s reference wasn't Hartree–Fock's lowest determinant, both runs of MP2 kept that reference, by maximum overlap. ", "thermal_terms": "An ideal gas at 1 bar, of rigid rotors with PBE0-D3(BJ)'s unscaled harmonic vibrations. The entropy of modes under about 100 cm⁻¹ is damped by Grimme's formula. Only one conformer counts, so entropies and free energies of floppy molecules are rough. All the methods share these terms, and the spin–orbit shift.", "charges_and_bond_orders": "Intrinsic charges and spin populations come from the DFT code's own form of intrinsic atomic orbitals, and bond orders are Wiberg–Mayer indices in similar orbitals.", "spin_orbit_coupling": "Only degenerate radicals' first-order lowering is counted, from their PBE0 orbitals, or for a free atom from the DFT code's built-in PBE atom."}, "check_against_measurements": "This reaction counts as unchecked, as the check had too few cases like it. On 36 measured main-group bond enthalpies (nearly all to H, halogens or alkyls, and none of them to Ga or In), ωB97M-V is off by a mean of 10 kJ/mol (3.1%), and passes the marks that were set beforehand.", "check_of_the_search": "Of 139 random reactions that were searched again, with 2.5 times the effort and other random starts, 0 of 263 species and 2 of 32 saddles came out over 4 kJ/mol lower. The largest fall in a barrier was 41 kJ/mol (13%). The reaction enthalpies moved by a mean of 0.1 kJ/mol (0.04%). That leaves out 1 whose repeat hadn't ended.", "doubts": ["Some of these results are doubtful; see the notes after them."], "products_less_reactants": {"enthalpy_at_298_K_kJ_per_mol": {"ωB97M-V": 448.1, "PBE0-D3(BJ)": 418.4, "r²SCAN-D4": 406.9, "ωB97M(2)": 448.8, "CCSD(T)": 463.4}, "agreement": "The 5 values agree on its sign. They span 56 kJ/mol, or 13% of ωB97M-V's.", "its_parts_kJ_per_mol": {"ωB97M-V electronic energy": 460.6, "spin–orbit shift": 0.0, "PBE0-D3(BJ) zero-point energy": -12.6, "heating to 298 K": 0.2}, "PBE0-D3(BJ)_entropy_at_298_K_J_per_mol_K": 153, "ωB97M-V_Gibbs_energy_at_1_bar_kJ_per_mol": {"298 K": 403, "500 K": 369, "700 K": 336}, "D3(BJ)_dispersion's_part_of_PBE0's_value_kJ_per_mol": 4.6}, "the_broken_bond_in_PBE0-D3(BJ)": {"ligand": "OAc", "binds": "by 2 of its 2 possible donor atoms", "distances_Å": {"Zn–O": [2.033, 2.036]}, "sum_of_those_bonds'_orders": 0.34, "ligand's_intrinsic_charge_e": -0.77, "ligand's_Bader_charge_e": -0.7, "electronic_energy_to_part_the_unrelaxed_fragments_kJ_per_mol": 445, "their_relaxation_afterwards_kJ_per_mol": {"the rest": -4, "the ligand": -11}}, "ceilings_on_the_rate": {"method": "A rough ceiling, as no path was searched: the equilibrium constant, times the rate at which the two products would rejoin if every collision of hard spheres 5 Å across did so, and at most kT/h. A barrier to rejoining, a change of spin or the need to line up makes the real rate lower, perhaps by powers of ten. It's the forward rate alone, in the high-pressure limit, so a small molecule at a reactor's pressure can be far slower, and a surface far faster. The rates aren't checked against measurements, and an error of 10 kJ/mol changes one 8-fold at 300 °C. The methods share their entropies, whose error can be tenfold too, and isn't in the spread.", "200 °C": {"log10_of_the_rate_per_s": {"ωB97M-V": -31.4, "PBE0-D3(BJ)": -28.2, "r²SCAN-D4": -26.9, "ωB97M(2)": -31.5, "CCSD(T)": -33.1}, "spread_across_methods_in_powers_of_ten": 6.2, "in_ωB97M-V": {"set_by": "the products' parting", "ΔH_kJ_per_mol": 447, "log10_of_the_prefactor_of_exp(−ΔH/RT)_per_s": 17.9}}, "300 °C": {"log10_of_the_rate_per_s": {"ωB97M-V": -22.8, "PBE0-D3(BJ)": -20.1, "r²SCAN-D4": -19.0, "ωB97M(2)": -22.8, "CCSD(T)": -24.2}, "spread_across_methods_in_powers_of_ten": 5.1, "in_ωB97M-V": {"set_by": "the products' parting", "ΔH_kJ_per_mol": 446, "log10_of_the_prefactor_of_exp(−ΔH/RT)_per_s": 17.9}}, "400 °C": {"log10_of_the_rate_per_s": {"ωB97M-V": -16.7, "PBE0-D3(BJ)": -14.4, "r²SCAN-D4": -13.5, "ωB97M(2)": -16.7, "CCSD(T)": -17.9}, "spread_across_methods_in_powers_of_ten": 4.4, "in_ωB97M-V": {"set_by": "the products' parting", "ΔH_kJ_per_mol": 445, "log10_of_the_prefactor_of_exp(−ΔH/RT)_per_s": 17.8}}}, "species": [{"species": "ZnMe(OAc)", "name": "(acetato)(methyl)zinc", "formula": "C3H6O2Zn", "spin": "singlet", "starts_relaxed": {"by the learned potential": 24, "by DFT, until clearly higher": 1}, "in_PBE0-D3(BJ)": {"bonds_to_the_centre": [{"ligand": "Me", "count": 1, "distances_Å": {"Zn–C": 1.92}, "bond_order": 0.68, "relaxed_force_constant_N_per_m": 234, "ligand's_intrinsic_charge_e": -0.52}, {"ligand": "OAc", "count": 1, "binds": "by 2 of its 2 possible donor atoms", "distances_Å": {"Zn–O": [2.033, 2.036]}, "sum_of_those_bonds'_orders": 0.34, "ligand's_intrinsic_charge_e": -0.77}], "angles_degrees": {"C–Zn–O": [147, 148], "O–Zn–O": [65]}, "centre's_charge_e": {"intrinsic": 1.3, "Bader": 1.05}, "dipole_moment_D": 0.74, "highest_filled_level_eV": -7.98, "orbital_gap_eV": 7.54, "zero_point_energy_kJ_per_mol": 227.3, "entropy_at_298_K_J_per_mol_K": 387, "strongest_harmonic_infrared_bands_[cm⁻¹,km/mol]": [[720, 98], [1450, 62], [1466, 43], [1523, 270], [1592, 294]], "atoms_Å": "Zn 0.000 0.000 0.000; C 1.301 1.076 0.914; H 2.000 1.518 0.201; H 1.872 0.464 1.614; H 0.819 1.879 1.473; O -0.383 -1.325 -1.497; C -1.593 -1.326 -1.131; C -2.607 -2.141 -1.863; O -1.935 -0.607 -0.147; H -2.141 -3.012 -2.317; H -3.027 -1.525 -2.661; H -3.417 -2.430 -1.197"}}, {"species": "ZnMe", "name": "methylzinc", "formula": "CH3Zn", "spin": "doublet", "⟨S²⟩_in_ωB97M-V": 0.756, "starts_relaxed": {"by the learned potential": 16, "by DFT, until clearly higher": 3}, "in_PBE0-D3(BJ)": {"bonds_to_the_centre": [{"ligand": "Me", "count": 1, "distances_Å": {"Zn–C": 2.005}, "bond_order": 0.64, "relaxed_force_constant_N_per_m": 138, "ligand's_intrinsic_charge_e": -0.57}], "centre's_charge_e": {"intrinsic": 0.57, "Bader": 0.32}, "centre's_intrinsic_spin_population": 0.57, "dipole_moment_D": 0.25, "highest_filled_level_eV": -5.12, "orbital_gap_eV": 2.98, "zero_point_energy_kJ_per_mol": 89.6, "entropy_at_298_K_J_per_mol_K": 254, "strongest_harmonic_infrared_bands_[cm⁻¹,km/mol]": [[452, 9], [1099, 5], [1432, 8], [3048, 14], [3156, 14]], "atoms_Å": "Zn 0.000 0.000 0.000; C -0.576 1.167 -1.526; H -1.552 1.592 -1.293; H -0.636 0.559 -2.429; H 0.159 1.962 -1.656"}}, {"species": "OAc", "name": "the neutral radical of the acetato ligand", "formula": "C2H3O2", "smiles": "CC([O])=O", "spin": "doublet", "⟨S²⟩_in_ωB97M-V": 0.757}], "notes_on_the_results": {"doubts": ["The DFT code warned of OAc in CCSD(T) (other roots, reference not lowest), so that method's value is less sure."]}, "run_times": ["search over shapes, conformers and spins, with the learned potential OrbMol-v2, 3 runs (5 to 12 atoms): 18 to 65 s each on 4 vCPUs (AMD EPYC).", "PBE0-D3(BJ) relaxations and vibrations, in the DFT code, 3 runs (5 to 12 atoms): 45 to 230 s each on 4 vCPUs (AMD EPYC).", "single points in four functionals, with PBE0's charges and bond orders, in the DFT code, 3 runs (5 to 12 atoms): 21 to 108 s each on 4 vCPUs (AMD EPYC).", "CCSD(T) in a triple-zeta basis, and MP2 in a quadruple-zeta one, in the DFT code (12 atoms): 123 s on 16 vCPUs (AMD EPYC).", "CCSD(T) in a triple-zeta basis, and MP2 in a quadruple-zeta one, in the DFT code (5 atoms): 20 s on 4 vCPUs (AMD EPYC).", "CCSD(T) in a triple-zeta basis, and MP2 in a quadruple-zeta one, in the DFT code, 2 runs (7 atoms): 58 to 77 s each on 8 vCPUs (AMD EPYC, Intel Xeon).", "PBE0-D3(BJ) single points of the two unrelaxed fragments, in the DFT code (7 atoms): 9 s on 4 vCPUs (AMD EPYC)."]}